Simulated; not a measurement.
{"title": "Selective deposition: RuO₄ [ruthenium tetroxide] on a layer of the inhibitor SiMe₂(nBu)(NMe₂) [butyl(dimethylamino)dimethylsilane] on bare Cu(111)", "layer": {"each_molecule_binds_by": "SiMe₂(nBu)(NMe₂) → SiC₈H₂₀N* + ½ H₂", "molecules_in_the_full_cell": 2, "molecules_per_nm2": 1.3, "note": "The layer is taken as given here, whether or not it would form and last at a process's temperature."}, "notation": "A star marks what is bound to the surface, and an inhibitor's group is written as its formula in square brackets.", "series": [{"series": "Selective deposition: RuO₄ [ruthenium tetroxide] on a layer of SiMe₂(nBu)(NMe₂) [butyl(dimethylamino)dimethylsilane] on each surface", "what_changes": "the surface"}, {"series": "Selective deposition: each precursor on a layer of SiMe₂(nBu)(NMe₂) [butyl(dimethylamino)dimethylsilane] on bare Cu(111)", "what_changes": "the precursor"}, {"series": "Selective deposition: RuO₄ [ruthenium tetroxide] on a layer of each inhibitor on bare Cu(111)", "what_changes": "the inhibitor"}], "method": {"slab": "The slab was cut from the bulk crystal, with 4 atomic layers. The lowest 2 are held at the bulk's places. Its pattern was then repeated in a wider cell. Learned potentials proposed the layer's packing. For this record DFT relaxed all but the 54 held atoms of the slab's 168 (Cu₁₀₈Si₂C₁₆H₄₀N₂), in a periodic cell of 13.08 by 13.08 Å at 120° (1.48 nm²) that is 25 Å high. Those atoms and that height are the full layer's.", "dft": "Plane-wave PAW DFT, with a cutoff of 540 eV (around which the plane waves fade out), a 2×2 mesh of k-points shifted from Γ by 0.5 and 0.5 of a step, Gaussian smearing of 0.2 eV and a dipole correction. Each gas is one molecule in a box, at the same cutoff. Structures were converged on r²SCAN+rVV10's own forces, to 0.05 eV/Å, or at worst 0.1, unless a doubt says otherwise, by our optimiser, in which a learned potential only chooses the next point. Each energy is then a single point with a search for lower electronic states, magnetic ones included. The values in optB88-vdW and rev-vdW-DF2 are such single points on r²SCAN+rVV10's structures, and not those methods' own minima or saddles.", "search": "The structures were proposed by the potential PET-MAD (PET-MAD-S 1.6, learned from r²SCAN without spin), with D3(BJ) added. For binding, the whole precursor was dropped on the layer from up to 32 starts, and the lowest were briefly annealed with the layer. A reaction's own start counts as bound too, unless the potential's way in to it has a hump that would hinder it. A lower start behind such a hump is noted, or listed as a reaction if it binds by over 1.8 eV. Each search's energies count from the lowest, in DFT, of a few forms of the layer alone, among them any lower one that it had itself made. These reactions were searched, unless a note says otherwise: the sort that is fastest on the clean face and up to two others, at the roomiest places that the layer leaves, and the likeliest of a few sorts of attack on the inhibitor. For each, the precursor was lowered into the layer from up to 32 starts, held with its bonds half made, and annealed. The lowest structures were climbed to saddles, or scanned along those bonds. Where the top was low, the precursor was also drawn back out by stages, to look for a higher point on its way in. DFT then converged the best path's top and its products, but didn't follow the path between them. A saddle has a negative curvature in DFT along the reacting bonds, and may have soft unstable motions besides. Where none was reached, the top is a structure that springs held, without the springs' energy, which can lie above or below the true saddle. Where the way in has a top too, the values are for the one whose free energy at 500 K is estimated to be higher, and each rate takes whichever is higher by its own method and temperature. A second learned potential also annealed some of the best structures, and its structure is used where DFT found that clearly lower. A lower pose or path, or another reaction altogether, may exist.", "states": "All of these are r²SCAN+rVV10's, unless a key names another method. An atom's number is its place in the cell, and a bonded neighbour is any atom within about 1.3 times the sum of the covalent radii, which at a saddle can be a mere contact. Energies count from the surface before the step, with any arriving gas far away. Atoms' moments are Hirshfeld's. The dipole is the whole cell's, and is positive where its positive end is on top. The room above a site is the mean distance to the inhibitors' nearest heavy atom from points 1.5, 3 and 4.5 Å above it, each counted up to 6 Å. Positions are those of the precursor and the atoms that hold it, with the vacuum along +z.", "rates": "Rates are by transition-state theory, from each named method's energies on r²SCAN+rVV10's structures, with a value for each temperature. The spread is the range of the methods' logarithms. rev-vdW-DF2 and optB88-vdW are close kin, so their agreement shows little. Gases are ideal, with their translation, rigid rotation, symmetry number and spin. Vibrations from the clean face are r²SCAN+rVV10's harmonic ones for the same sort of state without the inhibitor, so they leave out any entropy that crowding takes. Estimated vibrations come from a rule of ours, which turns a gas's rigid motions into soft vibrations and is fitted to calculated ones, so their prefactors are only typical ones. On 919 calculated states, most of them outside that fit, it misses the free energy's thermal part by 12% on average (about 13-fold in a rate at 280 °C), and by far more with bulky ligands, so it's shifted to match a like calculated state where there is one. Every site is taken to cover 0.2 nm², to match the calculated one, to ignore its neighbours and to trap each molecule that strikes it while it's empty. Desorption follows from that by detailed balance. “At once” marks a constant over kT/h, about 10¹³ s⁻¹, where this theory fails and no spread is given. A reaction's rate is how fast an unreacted site is converted for good, if that were its only reaction. A product can fall back until its by-product leaves, or until a further step uses it up, which is assumed to take a second. Only the time that a site spends unreacted is counted, so a rate can exceed that step's. The rate includes the wait for a molecule, so it can't exceed the collisions, and methods that all reach that limit may still differ on the barrier. Tunnelling, other conformers and a weakly bound molecule's free gliding are left out, so the spread isn't the whole error. These are single steps on an ideal face, and not rates of growth."}, "known_errors": ["This method's transition states missed our check against measurements: r²SCAN+rVV10 put 18 of 19, mostly of small molecules on silicon and metals, lower against the gas than experiments do, and was off by 0.38 eV on average (76% of their mean size, or 3.7 decades in a rate at 250 °C), and rev-vdW-DF2 by 0.30 eV (59%). A second check judged r²SCAN+rVV10's mean errors by pass marks that we fixed beforehand. Its measurements are mostly of small molecules, and its desorptions mostly of weakly bound ones, near 200 K. The 55 free-energy barriers to desorption from metals were 22% off, mostly too high, which passes, but is no better than guessing one value for all (rev-vdW-DF2 was 30% off, mostly too low, and misses). Without Au and Ag r²SCAN+rVV10's error is 32%, which would miss. The 31 on bare oxides and graphite were 18% off, which passes (rev-vdW-DF2 was 29% off, and misses). The 20 prefactors of desorption were 1.5 decades off, mostly too high, which only just passes, but is no better than guessing one value for all. The 16 free-energy barriers to a first reaction on metals were 26% off, mostly too low, which misses (rev-vdW-DF2 was 26% off, mostly too low, and misses). The 14 free-energy barriers to a layer's decomposition on metals were 51% off, mostly too high, which misses, and is no better than guessing one value for all (rev-vdW-DF2 was 50% off, and misses). The worst was four times too high, in a perfect layer that left its fragments no free site, and 3 more layers gave no value. The 10 chances that a precursor reacts at a collision were 4.2 decades off, too high in 8, which misses, and is no better than guessing one value for all (rev-vdW-DF2 was 4.0 decades off, too high in 8, and misses). About half of those references are our estimates from the dose that saturates a face, whereas the calculation is for its best site. The 12 chances that H₂ or CH₄ reacts at a collision with a metal were 1.6 decades off, too high in 12, which passes (rev-vdW-DF2 was 1.0 decades off, too high in 10, and passes). The 43 full layers' densities were 27% off, which misses. On metals the outcome was right for 42 of 43 molecules that react on heating, and 18 of 27 that leave whole, which misses. Another 5 of its slowest cases hadn't ended. No rate was checked for a precursor of Mo, Ru or Hf, on a native oxide, or for any precursor on a layer.", "The layer is one packing in a small periodic cell, on an ideal slab, and a missing molecule repeats in every cell. A real layer has a range of gaps, and boundaries and dirt, and can spread aside to make room. A co-reactant can also change it, as by hydrolysing a silane's remaining ligands. So these numbers don't say whether a real film grows. No barrier in a layer has been checked against a measurement.", "Forty cases on layers were searched again, from another seed and with twice the effort. In r²SCAN+rVV10, 76 bound states moved by 0.06 eV on average (5% of the binding), and three were lower by 0.2 to 0.9 eV. 126 reactions' tops moved by 0.15 eV (13% of their mean distance from the gas's level): 12 were lower by 0.2 to 1.3 eV, and 14 higher by 0.2 to 1.0. So the fastest rate at 250 °C moved over a hundredfold on 17 of 75 faces. Both searches share their potentials and their rules for sites, and can miss the same path.", "Outside the rates, energies are electronic ones, extrapolated to no smearing, with no zero-point, thermal or entropy terms and no spin–orbit coupling. They hold for this slab and coverage, and the slab's size wasn't varied for this case.", "These are calculated steps on ideal slabs, and no forecast of whether or where a film grows, even where the methods agree. A rule that we built on such steps called 22 of 50 published cases of selective deposition rightly (44%), where always saying “no selectivity” gets 25."], "on_the_full_layer": {"the_layer_alone": {"room_above_the_roomiest_site_Å": 4.4, "work_function_eV": 3.42, "dipole_e_Å": 1.25}, "binding": {"value": {"quantity": "adsorption energy of the whole precursor, which is negative where it binds", "eV": {"r²SCAN+rVV10": -4.08, "optB88-vdW": -3.2, "rev-vdW-DF2": -3.01}, "agreement": "The slab's 3 methods with dispersion agree on the sign, and span 1.07 eV, or 26% of r²SCAN+rVV10's value."}, "held_by": "bonding of its O to the face's Cu and bonding of its Ru to the face's Cu", "shortest_distances_Å": {"its O to the face's Cu": 1.97}, "height_of_its_Ru_above_the_undisturbed_layer's_highest_heavy_atom_Å": -2.2, "bader_charge_of_the_bound_molecule_e": -2.14}, "reactions": [{"sort": "scission of its Ru–O bond", "equation": "RuO₄ → RuO₃* + O*", "outcome": "DFT converged a saddle, which in the learned potential leads from the whole precursor to the products. On the way in between the inhibitors, the potential found no hump that lay above both its own top of the reaction and a level 1.1 eV under the gas.", "values": [{"quantity": "energy of the saddle, from the layer and the gas apart", "eV": {"r²SCAN+rVV10": -3.01, "optB88-vdW": -2.07, "rev-vdW-DF2": -1.88}, "agreement": "The slab's 3 methods with dispersion agree on the sign, and span 1.13 eV, or 38% of r²SCAN+rVV10's value."}, {"quantity": "barrier, from the bound precursor to the saddle", "eV": {"r²SCAN+rVV10": 1.07, "optB88-vdW": 1.12, "rev-vdW-DF2": 1.13}, "agreement": "The slab's 3 methods with dispersion span 0.06 eV, or 6% of r²SCAN+rVV10's value."}, {"quantity": "that top less the same reaction's on the clean face, each from its own reactants apart, in its own cell and at its own best site, which needn't be the same one", "eV": {"r²SCAN+rVV10": -0.2, "optB88-vdW": -0.17, "rev-vdW-DF2": -0.08}, "agreement": "The slab's 3 methods with dispersion agree on the sign, and span 0.12 eV, or 60% of r²SCAN+rVV10's value."}, {"quantity": "reaction energy with all the products on the surface, from the layer and the gas apart", "eV": {"r²SCAN+rVV10": -3.16, "optB88-vdW": -2.08, "rev-vdW-DF2": -1.9}, "agreement": "The slab's 3 methods with dispersion agree on the sign, and span 1.26 eV, or 40% of r²SCAN+rVV10's value."}], "states": [{"state": "the reaction's top", "energy_eV": -3.01, "lengths_Å": {"Ru169–O171": 2.95, "Ru169–Cu106": 2.8, "O171–Cu90": 1.85}, "height_of_its_Ru_above_the_undisturbed_layer's_highest_heavy_atom_Å": -2.1, "bonded_neighbours_Å": {"Cu90": "O171 1.85, 9 Cu at 2.43 to 2.70", "Cu106": "O171 1.96, O173 2.22, 9 Cu at 2.45 to 2.70, Ru169 2.80", "Ru169": "O170 1.66, O172 1.87, O173 1.89, Cu106 2.80", "O171": "Cu90 1.85, Cu103 1.87, Cu106 1.96"}, "bader_charges_e": {"Cu90": 0.25, "Cu106": 0.4, "Ru169": 1.48, "O171": -1.03}, "work_function_eV": 3.86, "dipole_e_Å": 0.89}, {"state": "the products on the surface", "energy_eV": -3.16, "lengths_Å": {"Ru169–O171": 3.09, "Ru169–Cu106": 2.76, "O171–Cu90": 1.85}, "height_of_its_Ru_above_the_undisturbed_layer's_highest_heavy_atom_Å": -2.3, "bonded_neighbours_Å": {"Cu90": "O171 1.85, 9 Cu at 2.43 to 2.71", "Cu106": "O171 1.94, 9 Cu at 2.44 to 2.69, Ru169 2.76", "Ru169": "O170 1.70, O172 1.85, O173 1.85, Cu106 2.76, Cu107 2.78, Cu105 2.80", "O171": "Cu90 1.85, Cu103 1.87, Cu106 1.94"}, "bader_charges_e": {"Cu90": 0.25, "Cu106": 0.34, "Ru169": 1.45, "O171": -1.03}, "moments_muB": {"cell": 1.86, "Cu90": 0.0, "Cu106": 0.0, "Ru169": 1.2, "O171": 0.01}, "work_function_eV": 3.94, "dipole_e_Å": 0.83}], "positions_Å": {"the reaction's top": "Cu90 -5.69 10.09 12.18; Cu102 -10.20 10.11 12.15; Cu103 -8.02 11.45 12.20; Cu105 -10.25 7.46 12.20; Cu106 -7.96 8.87 12.08; Cu107 -8.04 6.17 12.21; Cu108 -5.80 7.53 12.14; Ru169 -8.44 7.93 14.68; O170 -8.65 7.76 16.31; O171 -7.16 10.19 13.29; O172 -7.10 7.21 13.60; O173 -9.66 8.77 13.51"}}], "not_searched": ["No further reaction was searched, since in the learned potential the precursor reacts freely with the face itself."], "note_on_the_rates": "The bound precursor hardly leaves at these temperatures, so its metal is taken up however slowly it then reacts.", "rates": {"celsius": [150, 250, 350], "gas_pressure_Pa": 10, "log10_collisions_with_a_site_per_second": [4.3, 4.3, 4.2], "the_whole_molecule": {"vibrations": "estimated", "entropy_of_adsorption_J_per_mol_K_at_250_C_and_1_bar": -172, "desorption": {"log10_prefactor_per_second_at_250_C": 17.0, "arrhenius_activation_energy_eV_at_250_C": {"r²SCAN+rVV10": 4.07, "rev-vdW-DF2": 2.99, "optB88-vdW": 3.18}, "log10_rate_constant_per_second": {"r²SCAN+rVV10": [-31.4, -22.2, -15.9], "rev-vdW-DF2": [-18.7, -11.8, -7.2], "optB88-vdW": [-20.9, -13.7, -8.7], "spread": [12.7, 10.4, 8.7]}}, "log10_share_of_sites_taken_if_it_did_not_react": {"r²SCAN+rVV10": [0.0, 0.0, 0.0], "rev-vdW-DF2": [0.0, 0.0, 0.0], "optB88-vdW": [0.0, 0.0, 0.0], "spread": [0.0, 0.0, 0.0]}}, "reactions": [{"equation": "RuO₄ → RuO₃* + O*", "note": "By r²SCAN+rVV10 at 150 °C its product mostly falls back, so its rate rests on the assumed further step, and would be higher if that is quicker.", "vibrations": "from the clean face and estimated", "over_its_transition_state_from_the_bound_molecule": {"log10_prefactor_per_second_at_250_C": 13.2, "arrhenius_activation_energy_eV_at_250_C": {"r²SCAN+rVV10": 1.11, "rev-vdW-DF2": 1.18, "optB88-vdW": 1.17}, "log10_rate_constant_per_second": {"r²SCAN+rVV10": [-0.1, 2.5, 4.2], "rev-vdW-DF2": [-0.8, 1.9, 3.7], "optB88-vdW": [-0.7, 1.9, 3.7], "spread": [0.7, 0.6, 0.5]}}, "log10_reverse_rate_constant_per_second": {"r²SCAN+rVV10": [10.7, 11.0, 11.2], "rev-vdW-DF2": [12.3, 12.3, 12.3], "optB88-vdW": [12.4, 12.4, 12.4], "spread": [1.7, 1.4, 1.2]}, "log10_rate_of_first_reaching_its_product_per_site_per_second": {"r²SCAN+rVV10": [-0.1, 2.5, 3.9], "rev-vdW-DF2": [-0.8, 1.9, 3.6], "optB88-vdW": [-0.7, 1.9, 3.6], "spread": [0.7, 0.6, 0.3]}, "log10_rate_per_site_per_second": {"r²SCAN+rVV10": [-10.7, -8.5, -7.0], "rev-vdW-DF2": [-13.1, -10.4, -8.6], "optB88-vdW": [-13.1, -10.5, -8.7], "spread": [2.4, 2.0, 1.7]}}]}}, "on_the_layer_with_one_molecule_missing": {"the_layer_alone": {"room_above_the_roomiest_site_Å": 5.2, "work_function_eV": 3.94, "dipole_e_Å": 0.83}, "binding": {"value": {"quantity": "adsorption energy of the whole precursor, which is negative where it binds", "eV": {"r²SCAN+rVV10": -3.87, "optB88-vdW": -2.95, "rev-vdW-DF2": -2.8}, "agreement": "The slab's 3 methods with dispersion agree on the sign, and span 1.07 eV, or 28% of r²SCAN+rVV10's value."}, "held_by": "bonding of its O to the face's Cu and bonding of its Ru to the face's Cu", "shortest_distances_Å": {"its O to the face's Cu": 1.97}, "height_of_its_Ru_above_the_undisturbed_layer's_highest_heavy_atom_Å": -2.2, "bader_charge_of_the_bound_molecule_e": -2.07, "notes_on_the_results": {"doubts": ["The precursor binds less strongly here than on the full layer. That layer's pose was tried here too, less the missing molecule, and did worse than there."]}}, "reactions": [{"sort": "scission of its Ru–O bond", "equation": "RuO₄ → RuO₃* + O*", "outcome": "DFT converged a saddle, which in the learned potential leads from the whole precursor to the products. On the way in between the inhibitors, the potential found no hump that lay above both its own top of the reaction and a level 1.1 eV under the gas.", "values": [{"quantity": "energy of the saddle, from the layer and the gas apart", "eV": {"r²SCAN+rVV10": -3.11, "optB88-vdW": -2.18, "rev-vdW-DF2": -2.05}, "agreement": "The slab's 3 methods with dispersion agree on the sign, and span 1.06 eV, or 34% of r²SCAN+rVV10's value."}, {"quantity": "barrier, from the bound precursor to the saddle", "eV": {"r²SCAN+rVV10": 0.76, "optB88-vdW": 0.77, "rev-vdW-DF2": 0.75}, "agreement": "The slab's 3 methods with dispersion span 0.02 eV, or 3% of r²SCAN+rVV10's value."}, {"quantity": "that top less the same reaction's on the clean face, each from its own reactants apart, in its own cell and at its own best site, which needn't be the same one", "eV": {"r²SCAN+rVV10": -0.3, "optB88-vdW": -0.28, "rev-vdW-DF2": -0.26}, "agreement": "The slab's 3 methods with dispersion agree on the sign, and span 0.04 eV, or 13% of r²SCAN+rVV10's value."}, {"quantity": "reaction energy with all the products on the surface, from the layer and the gas apart", "eV": {"r²SCAN+rVV10": -3.57, "optB88-vdW": -2.54, "rev-vdW-DF2": -2.41}, "agreement": "The slab's 3 methods with dispersion agree on the sign, and span 1.16 eV, or 32% of r²SCAN+rVV10's value."}], "states": [{"state": "the reaction's top", "energy_eV": -3.11, "lengths_Å": {"Ru139–O141": 2.66, "Ru139–Cu97": 2.58, "O141–Cu105": 1.87}, "height_of_its_Ru_above_the_undisturbed_layer's_highest_heavy_atom_Å": -2.6, "bonded_neighbours_Å": {"Cu97": "O140 1.93, 9 Cu at 2.37 to 2.68, Ru139 2.58", "Cu105": "O141 1.87, 9 Cu at 2.47 to 2.62", "Ru139": "O142 1.69, O143 1.86, O140 1.87, Cu97 2.58, Cu101 2.60, Cu96 2.66", "O141": "Cu105 1.87, Cu102 1.91, Cu101 1.92"}, "bader_charges_e": {"Cu97": 0.19, "Cu105": 0.25, "Ru139": 1.45, "O141": -1.02}, "moments_muB": {"cell": 1.33, "Cu97": 0.02, "Cu105": 0.0, "Ru139": 0.82, "O141": 0.02}, "work_function_eV": 4.38, "dipole_e_Å": 0.47}, {"state": "the products on the surface", "energy_eV": -3.57, "lengths_Å": {"Ru139–O141": 4.52, "Ru139–Cu97": 2.93, "O141–Cu105": 1.88}, "height_of_its_Ru_above_the_undisturbed_layer's_highest_heavy_atom_Å": -2.6, "bonded_neighbours_Å": {"Cu97": "O140 1.97, 9 Cu at 2.52 to 2.57, Ru139 2.93", "Cu105": "O141 1.88, 9 Cu at 2.46 to 2.63", "Ru139": "O142 1.69, O140 1.89, O143 1.91, Cu96 2.49, Cu92 2.57, Cu97 2.93, Cu91 2.94", "O141": "Cu105 1.88, Cu101 1.88, Cu102 1.88"}, "bader_charges_e": {"Cu97": 0.25, "Cu105": 0.25, "Ru139": 1.32, "O141": -1.02}, "moments_muB": {"cell": 0.98, "Cu97": 0.01, "Cu105": 0.0, "Ru139": 0.61, "O141": 0.0}, "work_function_eV": 4.36, "dipole_e_Å": 0.48}], "positions_Å": {"the reaction's top": "Cu92 5.05 1.28 12.25; Cu96 5.03 -1.29 12.21; Cu97 7.31 0.10 11.97; Cu101 7.21 -2.52 12.17; Cu102 9.54 -1.25 12.26; Cu105 9.46 -3.87 12.24; Ru139 6.75 -1.00 14.23; O140 8.13 0.16 13.72; O141 8.72 -2.57 13.37; O142 6.56 -2.20 15.41; O143 5.23 -0.02 13.76"}}], "not_searched": ["No further reaction was searched, since in the learned potential the precursor reacts freely with the face itself."], "note_on_the_rates": "The bound precursor hardly leaves at these temperatures, so its metal is taken up however slowly it then reacts.", "rates": {"celsius": [150, 250, 350], "gas_pressure_Pa": 10, "log10_collisions_with_a_site_per_second": [4.3, 4.3, 4.2], "the_whole_molecule": {"vibrations": "estimated", "entropy_of_adsorption_J_per_mol_K_at_250_C_and_1_bar": -172, "desorption": {"log10_prefactor_per_second_at_250_C": 17.0, "arrhenius_activation_energy_eV_at_250_C": {"r²SCAN+rVV10": 3.86, "rev-vdW-DF2": 2.79, "optB88-vdW": 2.94}, "log10_rate_constant_per_second": {"r²SCAN+rVV10": [-28.9, -20.1, -14.2], "rev-vdW-DF2": [-16.2, -9.8, -5.5], "optB88-vdW": [-18.0, -11.3, -6.8], "spread": [12.7, 10.3, 8.7]}}, "log10_share_of_sites_taken_if_it_did_not_react": {"r²SCAN+rVV10": [0.0, 0.0, 0.0], "rev-vdW-DF2": [0.0, 0.0, 0.0], "optB88-vdW": [0.0, 0.0, 0.0], "spread": [0.0, 0.0, 0.0]}}, "reactions": [{"equation": "RuO₄ → RuO₃* + O*", "note": "By r²SCAN+rVV10 at 150 °C its product mostly falls back, so its rate rests on the assumed further step, and would be higher if that is quicker, as when its parts move apart on the metal or one of them desorbs.", "vibrations": "from the clean face and estimated", "over_its_transition_state_from_the_bound_molecule": {"log10_prefactor_per_second_at_250_C": 13.2, "arrhenius_activation_energy_eV_at_250_C": {"r²SCAN+rVV10": 0.81, "rev-vdW-DF2": 0.8, "optB88-vdW": 0.82}, "log10_rate_constant_per_second": {"r²SCAN+rVV10": [3.6, 5.4, 6.7], "rev-vdW-DF2": [3.7, 5.5, 6.8], "optB88-vdW": [3.4, 5.3, 6.6], "spread": [0.3, 0.2, 0.2]}}, "log10_reverse_rate_constant_per_second": {"r²SCAN+rVV10": [6.9, 8.0, 8.7], "rev-vdW-DF2": [8.2, 9.0, 9.6], "optB88-vdW": [8.2, 9.0, 9.6], "spread": [1.3, 1.0, 0.9]}, "log10_rate_of_first_reaching_its_product_per_site_per_second": {"r²SCAN+rVV10": [3.5, 4.2, 4.2], "rev-vdW-DF2": [3.6, 4.2, 4.2], "optB88-vdW": [3.4, 4.2, 4.2], "spread": [0.2, 0.0, 0.0]}, "log10_rate_per_site_per_second": {"r²SCAN+rVV10": [-3.3, -2.6, -2.0], "rev-vdW-DF2": [-4.5, -3.5, -2.8], "optB88-vdW": [-4.8, -3.7, -3.0], "spread": [1.5, 1.1, 1.0]}}]}}, "run_times": ["annealing of the layer with the learned potential PET-MAD and D3(BJ), 2 runs (138 to 168 atoms): 438 to 569 s each on 16 vCPUs (AMD EPYC).", "search for the precursor's poses on the layer with the learned potential PET-MAD and D3(BJ), 2 runs (143 to 173 atoms): 934 to 1,022 s each on 16 vCPUs (AMD EPYC).", "search for the precursor's reaction in the layer with the learned potential PET-MAD and D3(BJ), 2 runs (143 to 173 atoms): 1,825 to 2,553 s each on 16 vCPUs (AMD EPYC, Intel Xeon).", "r²SCAN+rVV10 relaxation of a molecule in the DFT code, with the learned potential PET-MAD choosing the steps (5 atoms): 27 s on 8 vCPUs (AMD EPYC).", "r²SCAN+rVV10 single point of a molecule in the DFT code, with a search for lower electronic states (5 atoms): 35 s on 8 vCPUs (AMD EPYC).", "r²SCAN+rVV10 relaxation, with the learned potential PET-MAD choosing the steps, 9 runs (138 to 173 atoms): 73 to 1,454 s each on 16 vCPUs (AMD EPYC, Intel Xeon).", "anneals by molecular dynamics, and relaxations with a learned potential, and not DFT, 5 runs (143 to 173 atoms): 148 to 206 s each on one shared H100.", "r²SCAN+rVV10 single point, with a search for lower electronic states, 9 runs (138 to 173 atoms): 997 to 16,623 s each on 16 vCPUs (AMD EPYC, Intel Xeon).", "r²SCAN+rVV10 search for a saddle in the DFT code, with the learned potential PET-MAD choosing the steps, 4 runs (143 to 173 atoms): 440 to 4,362 s each on 16 vCPUs (AMD EPYC, Intel Xeon).", "r²SCAN+rVV10 relaxation, with the learned potential PET-MAD choosing the steps, 2 runs (143 to 173 atoms): 1,130 to 2,759 s each on 32 vCPUs (Intel Xeon).", "r²SCAN+rVV10 single point, with a search for lower electronic states, 3 runs (143 to 173 atoms): 892 to 3,685 s each on 32 vCPUs (Intel Xeon).", "rev-vdW-DF2 single point, with a search for lower electronic states, 5 runs (138 to 173 atoms): 513 to 2,265 s each on 16 vCPUs (AMD EPYC, Intel Xeon).", "optB88-vdW single point, with a search for lower electronic states, 5 runs (138 to 173 atoms): 683 to 2,854 s each on 16 vCPUs (AMD EPYC, Intel Xeon).", "rev-vdW-DF2 single point of a molecule in the DFT code, with a search for lower electronic states (5 atoms): 14 s on 8 vCPUs (AMD EPYC).", "optB88-vdW single point of a molecule in the DFT code, with a search for lower electronic states (5 atoms): 13 s on 8 vCPUs (AMD EPYC).", "rev-vdW-DF2 single point, with a search for lower electronic states, 3 runs (143 to 173 atoms): 568 to 1,341 s each on 32 vCPUs (AMD EPYC).", "optB88-vdW single point, with a search for lower electronic states, 3 runs (143 to 173 atoms): 679 to 937 s each on 32 vCPUs (AMD EPYC).", "r²SCAN+rVV10 search for a saddle in the DFT code, with the learned potential PET-MAD choosing the steps (143 atoms): 1,921 s on 32 vCPUs (AMD EPYC)."]}